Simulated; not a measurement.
{"formula": "SrGa2O4", "space_group": "P2_1", "property": "point defect", "of": {"defect": "O vacancy", "site": ["O", "2a", 0.4293, 0.1685, 0.2643]}, "method": {"name": "r²SCAN supercell at one k-point, searched from several starting structures in PBEsol, corrected for its size, and set against HSE06's band edges", "program": "VASP 6.6.1, with our DFT code for the band edges and the permittivity, and pydefect 0.10.1 for the correction", "known_error": "Seven anion vacancies' levels were 0.6 eV from measured ones on average; formation energies were 0.5 eV off for Schottky and Frenkel pairs, nearly all in halides, and a like calculation of neutral oxygen vacancies was 0.8 eV off."}, "notes": ["The remaining notes are on the crystal's structure and ground state.", "The gap in r²SCAN is typically 20 to 30% too narrow, by our tests."], "caution": "Some of these results are doubtful; see the notes after them.", "values": {"host_band_gap_eV": 4.81, "stable_charges": [2, 0], "further_charges_may_be_stable": true, "transition_levels": [{"charges": "+2/0", "above_valence_band_eV": 2.3, "below_conduction_band_eV": 2.51}], "formation_energy_with_fermi_level_at_valence_band_top_eV": {"+2": -3.91, "+1": -1.21, "0": 0.69}, "formation_energy_with_fermi_level_in_mid_gap_eV": 0.69, "growth_for_these_energies": {"favours_the_defect": "most", "chemical_potentials_from_elements_at_0_K_eV": {"O": -3.58}, "in_equilibrium_with": ["elemental Ga", "solid Sr₃Ga₄O₉ from the Materials Project"]}, "opposite_growth": {"chemical_potentials_from_elements_at_0_K_eV": {"O": -1.1}, "in_equilibrium_with": ["O₂ gas at 1000 K and 1 bar"], "adds_to_formation_energy_eV": 2.48}, "capture_of_a_carrier": {"charge_before": 1, "captures": "hole", "zero_phonon_line_eV": 2.7, "relaxation_energy_eV": 2.23, "mean_phonon_energy_meV": null, "huang_rhys_factor": null, "classical_barrier_to_nonradiative_capture_eV": null, "emission_peak_if_radiative_eV": null, "emission_width_at_300_K_eV": null}}, "structure": {"cell": {"a": 5.316, "b": 8.984, "c": 8.496, "beta": 93.77}, "sites": [["Sr", "2a", 0.1964, 0, 0.0361], ["Sr", "2a", 0.2459, 0.008, 0.49], ["Ga", "2a", 0.1927, 0.6756, 0.3242], ["Ga", "2a", 0.2239, 0.6726, 0.7159], ["Ga", "2a", 0.2694, 0.3449, 0.2024], ["Ga", "2a", 0.2942, 0.333, 0.8094], ["O", "2a", 0.0627, 0.7931, 0.852], ["O", "2a", 0.0894, 0.4841, 0.7298], ["O", "2a", 0.0961, 0.7361, 0.5201], ["O", "2a", 0.1165, 0.1568, 0.7898], ["O", "2a", 0.3419, 0.4925, 0.3469], ["O", "2a", 0.3694, 0.4075, 0.0103], ["O", "2a", 0.3944, 0.8293, 0.2699], ["O", "2a", 0.4293, 0.1685, 0.2643]], "relaxed_in": "r²SCAN", "starting_structure": "a guess, made by putting other elements into another crystal's structure, and relaxing or resizing it with learned potentials"}, "ground_state": {"method": "r²SCAN", "program": "our DFT code", "energy_above_hull_meV_per_atom": 7, "magnetic_order": "none"}, "notes_on_the_results": {"notes": ["Charges from +2 to 0 were calculated, in a supercell of 56 atoms whose images lie 9.7 Å apart. There, at one mean-value k-point, away from Γ, VASP relaxed ten defect structures with PBEsol, and then, with r²SCAN, the best at each charge that the defect held. A relaxation stops, often at its first step in the second functional, once it is predicted to gain under 4 meV more in the first or 8 meV in the second, and that gain is counted. One that runs out of steps may have up to 50 meV left. The size correction (after Kumagai and Oba) uses a static permittivity of 7.8 to 11.1 by axis. Of three sites it is on the one that is lowest at a charge of +2, by 0.33 and 0.54 eV in PBEsol. Its other charges were started only there, and on another site its levels may differ. Of the eight sites that O has, only three were calculated.", "Aligned by the mean electrostatic potential, HSE06's valence-band top lies 0.77 eV below r²SCAN's, and its conduction-band bottom 0.34 eV above r²SCAN's, whose gap is 3.70 eV with the supercell's settings. Unless it is said below, a deep level stays put while those edges move, so its depth changes by that edge's shift.", "The level (+2/0) takes more than one electron at once (negative U), and there the charge +1 lies 0.41 eV higher.", "At a charge of +2, one O atom nearby moves 1.8 Å, to lie between two empty sites, and then has 3 Ga at 1.89 to 2.09 Å and 1 Sr at 2.63 Å, while one other O atom moves 1.7 Å towards the site. At a charge of 0, its 2 nearest Ga (at first 1.85 Å away) move about 0.2 Å inwards.", "At a charge of +1 the defect can capture a hole from the valence-band top, which frees 2.70 eV. The atoms then rearrange, by 16.1 amu^½ Å in mass-weighted distance, and give 2.23 eV to phonons, so the emission peaks at 0.48 eV. Of that relaxation, 0.43 eV is the correction for the cell's size, mostly for the ions' polarisation beyond it. The motion and its forces are only those within the cell. An atom moves by 1.5 Å or more, so that distance is too long if a like site lies nearer. By the forces that set off that motion, the phonons' mean energy is 24 meV, and so the Huang–Rhys factor is 91. That makes the band 0.55 eV wide at half its height in the cold, and 0.83 eV at 300 K. The two states' parabolas cross 0.03 eV up, which is the classical barrier to capture without light. Any error in HSE06's gap passes into these energies. This capture is at the level (+2/+1), 2.70 eV above the valence-band top and 2.10 eV below the conduction-band bottom. That isn't among the levels above, since the state at a charge of +1 misses being stable by 0.41 eV where it comes nearest. In that state, with one unpaired electron and 60% of the atoms' spin on two Ga and two O, its 2 nearest Ga (at first 1.85 Å away) move by under 0.05 Å on average. One pair of parabolas doesn't describe so long a move, so the phonons' energy, the Huang–Rhys factor and the barrier can't be trusted. By these energies so much of what the capture frees goes to phonons that it would hardly give light, so its peak and width are only for information. The hole is taken from its band's edge, though by this method it first traps itself in this crystal, by 1.02 eV, which would lower the zero-phonon line by as much. In our tests in GaN, this method's emission peaks were 0.15 to 0.9 eV too low.", "No run was made at a negative charge, since the search stops where PBEsol shows no level of the defect's own for more electrons, so such a state isn't ruled out.", "O₂ is taken as no richer than at 1000 K and 1 bar, and all else is at 0 K. With the Fermi level less than 1.96 eV above the valence-band top its energy is below zero, so it would form until it had pushed the Fermi level back.", "Only the nearest neighbours are listed, so longer bonds may be left out. HSE06 often makes so wide a gap too narrow, by a few tenths of an eV or, in the widest, by over 2 eV, so levels may lie further from one edge or both than is given, and one just inside the true gap may be missed. The edges' error also passes into the formation energies of charged states, and of those with a shallow or localised carrier.", "The remaining notes are on the crystal's structure and ground state.", "The crystal lies 7 meV per atom above another structure of this formula, one from the Materials Project in space group P2_1/c."]}, "run_times": {"this_property": ["Our DFT code, r²SCAN single point (28 atoms, 24 k-points): 35 s on 4 vCPUs (Intel Xeon).", "Our DFT code, HSE06 single point (28 atoms, 16 k-points): 3.2 min on 16 vCPUs (Intel Xeon).", "Our DFT code, r²SCAN single point with band energies (28 atoms, 54 k-points, bands at 4 k-points): 11 s on 16 vCPUs (AMD EPYC).", "Our DFT code, r²SCAN DFPT Γ-point phonons, permittivity and Born charges with their ground state (28 atoms, 24 k-points, further k-points of its own for the field's response): 6.7 min on 16 vCPUs (Intel Xeon).", "pydefect, finite-size charge corrections, 10 runs: 2 to 3 s each on 4 vCPUs, summing to 22 s.", "Its runs, timed or not, include those on the perfect crystal, and any on an element, but not those behind its hull of competing phases."]}}